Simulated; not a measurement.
{"formula": "NiGaAs", "space_group": "F-43m", "property": "band gap", "method": {"name": "HSE06, without phonons or spin–orbit coupling", "program": "dft", "known_error": "In our tests HSE06 closed several narrow gaps, of up to 0.3 eV, and an optical one of 0.75 eV. A zero can also be false where the real crystal has a lower symmetry."}, "values": {"band_gap_eV": 0.0}, "structure": {"cell": {"a": 5.681}, "sites": [["Ni", "4a", 0, 0, 0], ["Ga", "4c", 0.25, 0.25, 0.25], ["As", "4d", 0.75, 0.75, 0.75]], "relaxed_in": "r²SCAN", "starting_structure": "a calculated one from the Open Quantum Materials Database"}, "ground_state": {"method": "r²SCAN", "program": "dft", "energy_above_hull_meV_per_atom": 117, "band_gap_eV": 0.0, "magnetic_order": "none"}, "run_times": {"this_property": ["HSE06 single point with band energies (3 atoms, 7×7×7 k-mesh, bands at 7 k-points): 10 s on 16 vCPUs (AMD EPYC)."]}}